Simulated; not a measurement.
{"formula": "PbCd3Cl8", "space_group": "R-3m", "property": "orbital make-up of the electronic states", "method": {"name": "r²SCAN+rVV10, with Löwdin's projections of the states", "program": "our DFT code", "known_error": "In our tests on 61 crystals, our DFT code and VASP agreed within 0.05 eV on a centre and 1 point on a share nine times in ten, but another choice of orbitals often changes a share by 10 to 60% of itself, and typically moves a centre by 0.1 eV, or by 0.3 for an early metal's d and 0.7 for a metal's p."}, "notes": ["Our DFT code projects the states on free atoms' orbitals, made orthogonal by Löwdin's method, and our own script averages over energy, so counts and shares are approximate.", "A shell's centre is the mean energy of the middle 80% of its filled states, over all its element's atoms, and its marks are the means around their 10% and 90% points. Its count includes its share of the bonds, so a formally empty shell has one too.", "In our tests against measurement (in arXiv:1505.05245 and arXiv:2007.11150), r²SCAN put the d states of Zn and Cd 1.6 to 3.2 eV too high.", "Energies are from the valence-band top, and states are counted down to −17 eV. A shell may have gaps between its marks, so its centre is a mean and needn't be a level. Weight in a distant band can pull a mark far out, and the centre too.", "The shares of the highest filled and the lowest empty state are means over any states that are degenerate with them. Those within 0.3 eV can differ, since a flatter band nearby can outweigh that state.", "These states are calculated without spin–orbit coupling, which would split Pb 6p.", "The remaining notes are on the crystal's structure and ground state.", "Without spin–orbit coupling, the gap in r²SCAN+rVV10 of a halide of Tl or Pb is typically about 10% too narrow."], "caution": "Some of these results are doubtful; see the notes after them.", "values": {"filled_shells": {"Pb 6s": {"electrons_per_atom": 2.0, "centre_eV": -5.78, "lower_mark_eV": -8.2, "upper_mark_eV": -0.1}, "Pb 6p": {"electrons_per_atom": 1.3, "centre_eV": null, "lower_mark_eV": null, "upper_mark_eV": -1.9}, "Cd 4d": {"electrons_per_atom": 10.0, "centre_eV": -7.17, "lower_mark_eV": -7.4, "upper_mark_eV": -6.7}, "Cl 3p": {"electrons_per_atom": 5.6, "centre_eV": -2.08, "lower_mark_eV": -3.9, "upper_mark_eV": -0.9}}, "shares_within_0.3_eV_of_the_valence_band_top_percent": {"Cl 3p": 77, "Pb 6s": 21, "the rest": 1}, "shares_within_0.3_eV_of_the_conduction_band_bottom_percent": {"Cl 3p": 18, "Pb 6p": 1, "the rest": 80}, "shares_of_the_highest_filled_state_percent": {"Cl 3p": 78, "Pb 6s": 21, "the rest": 1}, "shares_of_the_lowest_empty_state_percent": {"Cl 3p": 17, "the rest": 83}}, "structure": {"cell": {"a": 7.932, "c": 17.314}, "sites": [["Pb", "3a", 0, 0, 0], ["Cd", "9e", 0.5, 0, 0], ["Cl", "6c", 0, 0, 0.2509], ["Cl", "18h", 0.1538, 0.8462, 0.5833]], "relaxed_in": "r²SCAN+rVV10", "starting_structure": "a calculated one from the Alexandria database"}, "ground_state": {"method": "r²SCAN+rVV10", "program": "our DFT code", "energy_above_hull_meV_per_atom": 41, "magnetic_order": "none"}, "notes_on_the_results": {"notes": ["Part of Pb 6p lies far down, among the s bands, which pull its lower mark down to −14.5 eV, and can pull its centre too, which comes out at −4.90 eV, so neither is given as a value.", "The rest of the states lies in shells that aren't named, such as most elements' outer s, or in no orbital, as between the atoms. At the conduction-band bottom it is so large that the named shells are a poor description. Most metals' empty p shells aren't projected on, so their neighbours' counts and shares take in part of that weight."]}, "run_times": {"this_property": ["Our DFT code, r²SCAN+rVV10 single point with density of states (12 atoms, 4×4×4 k-mesh, 9×9×9 k-mesh for the density of states): 20 s on 16 vCPUs (Intel Xeon)."]}}